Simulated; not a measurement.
{"formula": "Cu2TiAl", "space_group": "Fm-3m", "property": "vacancy", "of": {"defect": "Al vacancy", "ends_as": "Cu on Al's site beside a vacancy of Cu", "charge": 0}, "method": {"name": "r²SCAN supercell, relaxed in a fixed cell", "program": "dft", "known_error": "In 25 pure metals the vacancy's energy was 0.3 eV from the measured one on average and up to 1.1 eV off; no alloy or metallic compound was checked, and of magnetic compounds only two oxides, whose O vacancies were 0.3 and 0.9 eV too high."}, "notes": ["It is in a supercell of 64 atoms that repeats every 10.4 Å.", "In the compound the chemical potential of Al is at most its element's, and wherever it is lower, the vacancy costs less by as much."], "values": {"formation_energy_with_its_atom_put_in_its_element_eV": 1.82, "the_same_with_no_atom_moved_eV": 3.08, "element_as": "fcc Al (space group Fm-3m)", "change_of_net_moment_muB": 0.0}, "structure": {"cell": {"a": 5.98}, "sites": [["Cu", "8c", 0.25, 0.25, 0.25], ["Ti", "4a", 0, 0, 0], ["Al", "4b", 0.5, 0.5, 0.5]], "relaxed_in": "r²SCAN", "starting_structure": "a measured one from the Crystallography Open Database"}, "ground_state": {"method": "r²SCAN", "program": "dft", "energy_above_hull_meV_per_atom": 0, "magnetic_order": "none"}, "notes_on_the_results": {"notes": ["Relaxing moves the nearest atoms: 8 Cu by between 2.50 Å inwards and 0.13 Å outwards; 6 Ti by 0.09 Å inwards on average. One Cu atom moves into the empty site and leaves its own, so the defect is an antisite beside a vacancy of Cu. The distances that shorten by 0.4 Å or more, to under 3.6 Å, are 3 Cu–Cu from 4.23 to 2.57 Å, 3 Cu–Ti from 4.96 to 2.89 Å and 1 Cu–Cu from 5.18 to 2.63 Å.", "A learned potential (PET-OMat) gave DFT its first guess. It also pushed the atoms around this vacancy to look for other minima, and the lowest that it reached in that way led DFT to the form that counts. Such a search can miss a still lower one. Also relaxed: the same site from the undistorted crystal, 1.16 eV higher (its largest move is Cu's 0.11 Å). That comparison is only on the relaxation's coarser k-points."]}, "run_times": {"this_property": ["The learned potential PET-OMat, relaxations of a supercell with a vacancy (63 atoms, 1 defect position): 32 s on 16 vCPUs (AMD EPYC).", "r²SCAN relaxation in a fixed cell, 3 runs (3×3×3 k-mesh): from 14 s (63 atoms, 5 steps) to 60 s (64 atoms, 4 steps) on 16 vCPUs (Intel Xeon), summing to 2.0 min.", "r²SCAN single point, 5 runs (63 atoms): from 29 s to 2.5 min (both of those: 3×3×3 k-mesh, spin-polarised) on 16 vCPUs (Intel Xeon), summing to 7.2 min.", "r²SCAN single point, 3 runs: from 5 s (4 atoms, 432 k-points) to 36 s (63 atoms, 3×3×3 k-mesh) on 4 vCPUs (Intel Xeon), summing to 49 s.", "Together these used 2.7 vCPU-hours.", "Its runs, timed or not, include those on the perfect crystal, but not any shared ones behind its element's energy."]}}